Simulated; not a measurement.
{"formula": "Cu2ZnSnSe2S2", "space_group": "Fmm2", "property": "Seebeck coefficient against doping and temperature", "of": {"carriers": "holes"}, "method": {"name": "Boltzmann equation at a constant relaxation time, on HSE06's bands with spin–orbit coupling, as our own script fitted them to its levels and r²SCAN's", "program": "The DFT code and BoltzTraP2 26.3.1", "known_error": "In our tests on five undoped semimetals at 300 K, it had the wrong sign in two, and missed the measured coefficients by 8 to 79 μV/K, while it gave another, Fe₂VAl, a false gap of about 1 eV. In later tests with the DFT code on ScAs and WSi₂, whose bands overlap by over 1 eV, it had the right signs, and missed their small coefficients by up to 7 μV/K. In our tests on 16 doped crystals with gaps under 1 eV in r²SCAN, it missed 66 measured coefficients by 20 μV/K in the median, and nine in ten by under 70."}, "notes": ["BoltzTraP2 interpolated the bands from 295 k-points that symmetry leaves distinct, and misses further points near the edges by about 1 meV.", "Each mass is that of one parabolic band with as many holes and the same conductivity or Seebeck coefficient. Those are of the holes alone, and count the undoped crystal's own among them.", "The values without an axis are for grains of all orientations side by side.", "While one sign of carrier conducts, the coefficient depends on how the relaxation time changes with energy, and not on its length. The second set of values has scattering in proportion to the density of states, which in doped crystals missed measurements by more, nearly always falling short, and sometimes had the wrong sign.", "Doping only moves the Fermi level in the static crystal's bands, which is crude at 10²¹ per cm³. Phonon drag and polarons are left out, and whether the crystal can be so doped or so heated isn't calculated.", "The remaining notes are on the crystal's structure and ground state.", "r²SCAN puts Cu's and Ag's filled d levels too high, so such a compound's gap is typically 0.6 to 1.1 eV too narrow, and can close."], "caution": "Some of these results are doubtful; see the notes after them.", "values": {"net_doping_per_cm3": [1e+18, 1e+19, 1e+20, 1e+21], "seebeck_coefficient_microvolt_per_K": {"300 K": [456, 263, 112, 58], "600 K": [588, 393, 219, 111], "900 K": [533, 483, 298, 152]}, "seebeck_coefficient_with_scattering_by_density_of_states_microvolt_per_K": {"300 K": [382, 193, 40, 23], "600 K": [484, 291, 114, 38], "900 K": [-244, 337, 178, 62]}, "seebeck_coefficient_by_axis_microvolt_per_K": {"a": {"300 K": [448, 254, 96, 53], "600 K": [566, 370, 195, 105], "900 K": [571, 461, 276, 146]}, "b": {"300 K": [488, 305, 183, 73], "600 K": [674, 478, 293, 131], "900 K": [437, 548, 357, 177]}, "c": {"300 K": [475, 282, 130, 58], "600 K": [611, 416, 237, 106], "900 K": [519, 493, 304, 143]}}, "conductivity_over_relaxation_time_1e18_per_ohm_m_s": {"300 K": [0.061, 0.59, 4.8, 34], "600 K": [0.046, 0.46, 4.2, 33], "900 K": [0.045, 0.39, 3.7, 32]}, "conductivity_over_relaxation_time_by_axis_1e18_per_ohm_m_s": {"a": {"300 K": [0.13, 1.3, 9.7, 49], "600 K": [0.09, 0.88, 7.6, 49], "900 K": [0.074, 0.67, 6.2, 47]}, "b": {"300 K": [0.011, 0.11, 1.2, 21], "600 K": [0.015, 0.15, 1.6, 21], "900 K": [0.023, 0.18, 1.8, 21]}, "c": {"300 K": [0.038, 0.37, 3.5, 31], "600 K": [0.034, 0.34, 3.3, 30], "900 K": [0.037, 0.31, 3.1, 27]}}, "undoped_seebeck_coefficient_microvolt_per_K": {"600 K": -386, "900 K": -255}, "undoped_seebeck_coefficient_with_scattering_by_density_of_states_microvolt_per_K": {"600 K": -684, "900 K": -453}, "undoped_seebeck_coefficient_by_axis_microvolt_per_K": {"a": {"600 K": -142, "900 K": -108}, "b": {"600 K": -635, "900 K": -406}, "c": {"600 K": -460, "900 K": -286}}, "undoped_conductivity_over_relaxation_time_1e18_per_ohm_m_s": {"600 K": 0.0012, "900 K": 0.033}, "undoped_conductivity_over_relaxation_time_by_axis_1e18_per_ohm_m_s": {"a": {"600 K": 0.0014, "900 K": 0.038}, "b": {"600 K": 0.0011, "900 K": 0.031}, "c": {"600 K": 0.0011, "900 K": 0.031}}, "undoped_carriers_of_each_sign_per_cm3": {"600 K": 5700000000000000.0, "900 K": 1.9e+17}, "fermi_level_below_the_valence_band_top_eV": {"300 K": [-0.07, -0.01, 0.09, 0.27], "600 K": [-0.21, -0.09, 0.04, 0.25], "900 K": [-0.39, -0.21, -0.02, 0.22]}, "conductivity_mass_in_electron_masses": {"300 K": [0.46, 0.47, 0.59, 0.84], "600 K": [0.61, 0.62, 0.68, 0.85], "900 K": [0.73, 0.73, 0.76, 0.88]}, "seebeck_mass_in_electron_masses": {"300 K": [0.75, 0.76, 0.89, 2.0], "600 K": [1.0, 1.1, 1.2, 2.0], "900 K": [1.4, 1.4, 1.5, 2.1]}, "highest_power_factor_over_relaxation_time_1e10_W_per_m_K2_s": {"300 K": 11, "600 K": 41, "900 K": 73}, "doping_at_that_power_factor_per_cm3": {"300 K": 1e+21, "600 K": 1e+21, "900 K": 1e+21}, "seebeck_coefficient_at_that_power_factor_microvolt_per_K": {"300 K": 58, "600 K": 111, "900 K": 152}, "with_a_coefficient_of_at_least_100_microvolt_per_K": {"highest_power_factor_over_relaxation_time_1e10_W_per_m_K2_s": {"300 K": 6.2}, "doping_at_that_power_factor_per_cm3": {"300 K": 1e+20}, "seebeck_coefficient_at_that_power_factor_microvolt_per_K": {"300 K": 101}}, "gap_of_these_bands_eV": 0.82}, "structure": {"cell": {"a": 7.794, "b": 7.877, "c": 11.151}, "sites": [["Cu", "8b", 0.25, 0.25, 0], ["Zn", "4a", 0, 0, 0.2283], ["Sn", "4a", 0, 0, 0.7349], ["Se", "8c", 0, 0.2388, 0.3705], ["S", "8d", 0.2447, 0, 0.1036]], "relaxed_in": "r²SCAN", "starting_structure": "a calculated one from the Materials Project"}, "ground_state": {"method": "r²SCAN", "program": "dft", "energy_above_hull_meV_per_atom": 21, "magnetic_order": "none"}, "notes_on_the_results": {"notes": ["The bands are r²SCAN's, corrected by a fit to HSE06's own levels at 50 k-points. Near the edges the fit misses a point that is left out of it by about 11 meV, on average.", "The bands have a gap of 0.82 eV, against a gap of 0.14 eV in r²SCAN with spin–orbit coupling. HSE06 was made self-consistent on a thin k-mesh, which can widen a narrow gap by about 0.05 eV.", "Within 0.3 eV of their top, the valence bands have maxima at Γ (one valley) and at Γ (one valley, 0.21 eV lower). Near the valence band's top the fit misses one of HSE06's own levels by 27 meV, so a valley there may be only the fit's, and the holes' masses and coefficients may be well off.", "The undoped crystal's own electrons and holes change the coefficient by 10 μV/K or more up to 10¹⁸ per cm³ at 900 K, and the second set's often at heavier doping and lower temperature too. Those values hang on the gap, and on giving electrons and holes the same relaxation time.", "The undoped values hang on the gap, and the coefficient above all on the assumption that electrons and holes have the same relaxation time. At 600 K they hold only for a perfect crystal, since a real one's defects can outnumber so few carriers. At 300 K the gap is too wide for the sums to give them.", "The highest power factor is sought among the dopings of 10¹⁷ to 10²¹ per cm³ that give the coefficient the carriers' own sign, and leave the Fermi level within 0.5 eV of the gap. At 300, 600 and 900 K it is still rising at one of those limits. At 300 K its coefficient is under 100 μV/K in size, so the carriers' own conduction of heat would leave a poor thermoelectric."]}, "run_times": {"this_property": ["r²SCAN+SOC single point with band energies, 9 runs (8 atoms, 128 k-points): from 17 s (bands at 2 k-points) to 41 s (bands at 76 k-points) on 16 vCPUs (AMD EPYC), summing to 4.3 min.", "Gaussian-process model of a hybrid's correction to the bands, 4 runs: 1 to 2 s each on 4 vCPUs (Intel Xeon), summing to 7 s.", "HSE06+SOC single point with band energies, 3 runs (8 atoms, 3×3×3 k-mesh, light settings): from 2.4 min (bands at 12 k-points) to 3.4 min (bands at 18 k-points) on 16 vCPUs (AMD EPYC), summing to 8.5 min.", "BoltzTraP2, band interpolation and Boltzmann transport (8 atoms, 8 bands, 295 irreducible k-points): 13 s on 4 vCPUs (Intel Xeon).", "BoltzTraP2, band interpolation and search for valleys (8 atoms, 8 bands, 295 irreducible k-points): 14 s on 4 vCPUs (Intel Xeon).", "Together these used 3.4 vCPU-hours."]}}